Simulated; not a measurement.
{"material": "CuPd(110) on Ga₂O₃(010) (β-gallia structure)", "family": "metal films on oxides and halides", "design": {"metal": "CuPd(110)", "substrate": "Ga2O3(010)"}, "interface": "CuPd(110) on Ga₂O₃(010) (β-gallia structure)", "metal_structure": "caesium chloride", "model": "A clean film on a clean face, at 0 K. It is strained to a common cell with at least six of its atoms to a layer, and never to a smaller one or a multiple of that, even where the two lattices match, so it usually meets the face at many different sites. The work of adhesion is the work to part them, or twice the metal's surface energy if that is less. The contact angle follows from it by the Young–Dupré equation.", "method": "r²SCAN+rVV10 with PAW at 450 eV, in the DFT code. The learned potential PET-MAD searched for the face's reconstruction and the film's placing, and DFT relaxed the lowest that it found, with the ceramic's lower half held and the film's outer layers rigid. There is no dipole correction. Each material's crystal and surface energy, and an insulator's band edges, were calculated once beforehand, and aren't among this design's timed runs.", "check_against_measurements": {"summary": "The work of adhesion was compared with published wetting, mostly read at second hand (Harding 1970, Ogino 1973, Li 1992, Gladkikh 2015, and others). Nearly all is of liquid drops, whose works were divided by 0.78, the median ratio of the liquids' measured tensions to the calculated surface energies. On 46 pairs, changes were 0.73 J/m² off, against 0.84 for predicting none, but changes of substrate alone were no better than predicting none, and Fe, Co and Ni on silica came out about 1 J/m² too low. So the least change is supported only for a change of metal. A single contact angle, fitted to all pairs, does better, at 0.60. Pairs that reacted in the laboratory were left out, though some are allowed here, such as Ti on MgO. The angle was not scored, and the height and the barrier are unchecked. Three pairs that were found later, on Y₂O₃ and BaTiO₃, were missed by 0.4 to 0.6 J/m², and leave those figures nearly as they are. Only 16 of the listed crystals were compared, so the rest are unchecked, as are films of Sb, Bi and compounds.", "properties": {"work of adhesion": {"bar": "missed, with an error in a change of 0.73 J/m² where at most 0.45 was allowed, and 73% of signs right where 80% were needed", "least_change_taken_as_resolved": "0.8 J/m²"}}, "failed": {"a work of adhesion's change between two substrates": "an error in a change of 0.68 J/m², against a bar of 0.45 and 0.60 for predicting no change"}}, "known_limit": "The work to part is the strained film's, while the metal's surface energy is the unstrained one. The contact angle, the cap on the work of adhesion and any interface energy therefore mix the two, and may be biased where the strain changes the film's area by over 5%, as it does in this cell. The size of that bias wasn't calculated.", "warnings": ["The film is perfectly ordered, and none of its elements is let gather at a face. Its contact angle is only formal."], "work_of_adhesion_J_per_m2": 1.93, "work_to_part_J_per_m2": 1.93, "work_to_part_before_sides_relax_J_per_m2": 2.62, "work_to_part_by_PET_MAD_J_per_m2": 1.58, "given_back_as_sides_relax_J_per_m2": {"film": 0.08, "ceramic": 0.6}, "contact_angle_degrees": 91, "metal_surface_energy_J_per_m2": 1.95, "ceramic_surface_energy_mean_of_both_faces_J_per_m2": 2.01, "first_layer_above_highest_ceramic_atom_angstrom": 2.0, "first_layer_to_nearest_ceramic_atom": {"Cu–Ga": {"least_angstrom": 2.67, "mean_angstrom": 2.73, "film_atoms": 6, "film_atoms_near_the_least": 6, "near_means_within_angstrom": 0.35}, "Cu–O": {"least_angstrom": 1.9, "mean_angstrom": 1.97, "film_atoms": 6, "film_atoms_near_the_least": 6, "near_means_within_angstrom": 0.35}, "Pd–Ga": {"least_angstrom": 2.42, "mean_angstrom": 2.61, "film_atoms": 6, "film_atoms_near_the_least": 6, "near_means_within_angstrom": 0.35}, "Pd–O": {"least_angstrom": 3.13, "mean_angstrom": 3.25, "film_atoms": 6, "film_atoms_near_the_least": 6, "near_means_within_angstrom": 0.35}}, "in_the_top_angstrom_of_a_cell_of_the_bare_face": "6 O and 4 Ga", "area_angstrom2": 68.7, "film_principal_strains": [-0.0232, -0.0577], "angle_as_laid_between_film_shortest_in_plane_bond_and_face_shortest_repeat_degrees": 53.7, "k_mesh": [5, 2, 1], "electron_barrier_with_HSE06_edges_eV": 1.49, "ceramic_HSE06_gap_on_its_mesh_eV": 4.26, "barrier_range_over_the_middle_atoms_eV": 0.7, "barrier_definition": "The bulk's HSE06 conduction edge, lined up on the electrostatic potential at the slab's middle atoms, less the slab's r²SCAN+rVV10 Fermi level. The range is the span of those atoms' line-ups. That span is between single sites of a thin, relaxed slab, and isn't the mean's error. In 173 test designs the innermost atoms alone moved the mean by at most about 0.25 eV.", "bulk_HSE06_and_r2SCAN_edges_seconds_on_16_CPUs": 66, "crystals": ["Ga₂O₃ is indexed in C2/m, with a = 12.210 Å, b = 3.032 Å, c = 5.794 Å, β = 103.8°, as DFT relaxed it.", "CuPd is indexed in Pm-3m, with a = 2.966 Å, as DFT relaxed it. It started from the Crystallography Open Database's entry 9008813, which PET-MAD relaxed first."], "structure_relaxed_by_PET_MAD": {"cell_angstrom": [[-1.368, 5.63, 0.0], [-12.202, 0.0, 0.0], [0.0, 0.0, 27.297]], "elements": ["Ga", "Ga", "Ga", "Ga", "O", "O", "O", "O", "O", "O", "Ga", "Ga", "Ga", "Ga", "O", "O", "O", "O", "O", "O", "Ga", "Ga", "Ga", "Ga", "O", "O", "O", "O", "O", "O", "Ga", "Ga", "Ga", "Ga", "O", "O", "O", "O", "O", "O", "Ga", "Ga", "Ga", "Ga", "O", "O", "O", "O", "O", "O", "Ga", "Ga", "Ga", "Ga", "O", "O", "O", "O", "O", "O", "Pd", "Pd", "Pd", "Pd", "Pd", "Pd", "Cu", "Cu", "Cu", "Cu", "Cu", "Cu", "Pd", "Pd", "Pd", "Pd", "Pd", "Pd", "Cu", "Cu", "Cu", "Cu", "Cu", "Cu", "Pd", "Pd", "Pd", "Pd", "Pd", "Pd", "Cu", "Cu", "Cu", "Cu", "Cu", "Cu", "Pd", "Pd", "Pd", "Pd", "Pd", "Pd", "Cu", "Cu", "Cu", "Cu", "Cu", "Cu"], "positions_angstrom": [[-5.7, 4.509, 5.843], [-7.867, 1.117, 5.842], [-2.08, 0.945, 5.85], [-11.49, 4.684, 5.85], [-4.823, 3.044, 5.566], [-8.747, 2.581, 5.566], [-13.172, 4.216, 5.524], [-0.398, 1.412, 5.524], [-9.691, 5.052, 5.501], [-3.879, 0.574, 5.5], [-11.604, 1.645, 7.02], [-1.965, 3.984, 7.02], [-8.916, 3.665, 7.067], [-4.653, 1.963, 7.068], [-10.246, 0.399, 7.186], [-3.324, 5.229, 7.186], [-6.508, 1.296, 7.074], [-7.061, 4.332, 7.073], [-2.647, 2.23, 7.177], [-10.922, 3.399, 7.177], [-6.082, 4.481, 8.649], [-7.489, 1.15, 8.649], [-2.152, 0.874, 8.649], [-11.418, 4.756, 8.649], [-4.843, 3.133, 8.649], [-8.727, 2.498, 8.649], [-1.057, 4.171, 8.649], [-12.513, 1.46, 8.649], [-9.429, 5.008, 8.649], [-4.141, 0.622, 8.649], [-11.484, 1.676, 10.149], [-2.085, 3.958, 10.15], [-8.921, 3.691, 10.126], [-4.65, 1.942, 10.128], [-10.244, 0.327, 10.171], [-3.327, 5.306, 10.171], [-6.482, 1.341, 10.184], [-7.089, 4.291, 10.182], [-2.671, 2.19, 10.184], [-10.9, 3.444, 10.184], [-6.129, 4.476, 11.763], [-7.444, 1.159, 11.764], [-2.159, 0.84, 11.698], [-11.413, 4.799, 11.7], [-4.888, 3.144, 11.648], [-8.685, 2.491, 11.649], [-1.03, 4.177, 11.675], [-12.541, 1.458, 11.674], [-9.417, 5.031, 11.71], [-4.157, 0.605, 11.709], [-11.585, 1.66, 13.217], [-1.989, 3.98, 13.217], [-8.945, 3.691, 13.077], [-4.626, 1.944, 13.077], [-10.211, 0.445, 13.139], [-3.36, 5.197, 13.138], [-6.418, 1.393, 13.272], [-7.159, 4.26, 13.27], [-2.7, 2.235, 13.129], [-10.876, 3.405, 13.131], [-6.124, 8.897, 15.419], [-5.67, 6.138, 15.462], [-9.286, 5.132, 15.462], [-13.35, 4.249, 15.485], [-10.201, 8.003, 15.414], [-13.808, 7.022, 15.481], [-3.39, 5.332, 15.062], [-3.893, 7.836, 15.163], [-7.92, 7.151, 15.168], [-11.566, 5.938, 15.066], [-7.034, 4.12, 15.167], [-12.431, 9.067, 15.164], [-2.961, 3.761, 17.467], [-3.64, 6.558, 17.422], [-7.482, 5.635, 17.484], [-11.32, 4.71, 17.428], [-8.164, 8.449, 17.417], [-12.001, 7.509, 17.466], [-5.222, 4.69, 17.57], [-5.901, 7.517, 17.603], [-9.74, 6.581, 17.568], [-13.581, 5.635, 17.642], [-10.427, 9.381, 17.601], [-14.266, 8.45, 17.598], [-6.255, 8.917, 19.7], [-5.571, 6.102, 19.7], [-9.41, 5.164, 19.7], [-13.25, 4.225, 19.7], [-10.094, 7.979, 19.7], [-13.934, 7.04, 19.7], [-3.309, 5.164, 19.7], [-3.993, 7.979, 19.7], [-7.833, 7.04, 19.7], [-11.672, 6.102, 19.7], [-7.149, 4.225, 19.7], [-12.356, 8.917, 19.7], [-2.967, 3.756, 21.797], [-3.651, 6.571, 21.797], [-7.491, 5.633, 21.797], [-11.33, 4.694, 21.797], [-8.175, 8.448, 21.797], [-12.014, 7.51, 21.797], [-5.229, 4.694, 21.797], [-5.913, 7.51, 21.797], [-9.752, 6.571, 21.797], [-13.592, 5.633, 21.797], [-10.436, 9.386, 21.797], [-14.276, 8.448, 21.797]]}, "structure_relaxed_by_DFT": {"cell_angstrom": [[-1.368, 5.63, 0.0], [-12.202, 0.0, 0.0], [0.0, 0.0, 27.297]], "elements": ["Ga", "Ga", "Ga", "Ga", "O", "O", "O", "O", "O", "O", "Ga", "Ga", "Ga", "Ga", "O", "O", "O", "O", "O", "O", "Ga", "Ga", "Ga", "Ga", "O", "O", "O", "O", "O", "O", "Ga", "Ga", "Ga", "Ga", "O", "O", "O", "O", "O", "O", "Ga", "Ga", "Ga", "Ga", "O", "O", "O", "O", "O", "O", "Ga", "Ga", "Ga", "Ga", "O", "O", "O", "O", "O", "O", "Pd", "Pd", "Pd", "Pd", "Pd", "Pd", "Cu", "Cu", "Cu", "Cu", "Cu", "Cu", "Pd", "Pd", "Pd", "Pd", "Pd", "Pd", "Cu", "Cu", "Cu", "Cu", "Cu", "Cu", "Pd", "Pd", "Pd", "Pd", "Pd", "Pd", "Cu", "Cu", "Cu", "Cu", "Cu", "Cu", "Pd", "Pd", "Pd", "Pd", "Pd", "Pd", "Cu", "Cu", "Cu", "Cu", "Cu", "Cu"], "positions_angstrom": [[-5.7, 4.509, 5.843], [-7.867, 1.117, 5.842], [-2.08, 0.945, 5.85], [-11.49, 4.684, 5.85], [-4.823, 3.044, 5.566], [-8.747, 2.581, 5.566], [-13.172, 4.216, 5.524], [-0.398, 1.412, 5.524], [-9.691, 5.052, 5.501], [-3.879, 0.574, 5.5], [-11.604, 1.645, 7.02], [-1.965, 3.984, 7.02], [-8.916, 3.665, 7.067], [-4.653, 1.963, 7.068], [-10.246, 0.399, 7.186], [-3.324, 5.229, 7.186], [-6.508, 1.296, 7.074], [-7.061, 4.332, 7.073], [-2.647, 2.23, 7.177], [-10.922, 3.399, 7.177], [-6.082, 4.481, 8.649], [-7.489, 1.15, 8.649], [-2.152, 0.874, 8.649], [-11.418, 4.756, 8.649], [-4.843, 3.133, 8.649], [-8.727, 2.498, 8.649], [-1.057, 4.171, 8.649], [-12.513, 1.46, 8.649], [-9.429, 5.008, 8.649], [-4.141, 0.622, 8.649], [-11.486, 1.675, 10.148], [-2.086, 3.956, 10.148], [-8.925, 3.696, 10.13], [-4.647, 1.935, 10.131], [-10.249, 0.326, 10.156], [-3.323, 5.305, 10.156], [-6.481, 1.345, 10.169], [-7.091, 4.287, 10.169], [-2.665, 2.187, 10.159], [-10.907, 3.445, 10.159], [-6.123, 4.473, 11.749], [-7.45, 1.159, 11.748], [-2.164, 0.841, 11.688], [-11.409, 4.791, 11.689], [-4.888, 3.138, 11.634], [-8.685, 2.494, 11.634], [-1.029, 4.182, 11.657], [-12.545, 1.45, 11.656], [-9.41, 5.028, 11.673], [-4.164, 0.604, 11.673], [-11.563, 1.669, 13.182], [-2.012, 3.963, 13.181], [-8.948, 3.697, 13.069], [-4.627, 1.935, 13.07], [-10.19, 0.456, 13.093], [-3.385, 5.176, 13.092], [-6.421, 1.376, 13.241], [-7.154, 4.256, 13.241], [-2.693, 2.221, 13.068], [-10.881, 3.411, 13.067], [-6.114, 8.908, 15.361], [-5.676, 6.128, 15.38], [-9.281, 5.138, 15.379], [-13.357, 4.25, 15.43], [-10.211, 7.989, 15.362], [-13.803, 7.016, 15.427], [-3.387, 5.34, 15.016], [-3.894, 7.829, 15.127], [-7.916, 7.17, 15.133], [-11.57, 5.926, 15.02], [-7.041, 4.097, 15.135], [-12.431, 9.068, 15.125], [-2.963, 3.761, 17.403], [-3.642, 6.551, 17.357], [-7.481, 5.633, 17.406], [-11.321, 4.713, 17.359], [-8.166, 8.447, 17.367], [-11.999, 7.506, 17.402], [-5.226, 4.69, 17.497], [-5.899, 7.512, 17.52], [-9.737, 6.574, 17.497], [-13.582, 5.634, 17.578], [-10.43, 9.385, 17.519], [-14.267, 8.447, 17.527], [-6.25, 8.916, 19.621], [-5.566, 6.101, 19.621], [-9.405, 5.163, 19.621], [-13.244, 4.224, 19.621], [-10.089, 7.978, 19.621], [-13.928, 7.04, 19.621], [-3.304, 5.163, 19.621], [-3.988, 7.978, 19.621], [-7.827, 7.04, 19.621], [-11.667, 6.101, 19.621], [-7.143, 4.224, 19.621], [-12.351, 8.916, 19.621], [-2.962, 3.755, 21.718], [-3.646, 6.57, 21.718], [-7.485, 5.632, 21.718], [-11.325, 4.694, 21.718], [-8.169, 8.447, 21.718], [-12.009, 7.509, 21.718], [-5.224, 4.694, 21.718], [-5.908, 7.509, 21.718], [-9.747, 6.57, 21.718], [-13.586, 5.632, 21.718], [-10.431, 9.386, 21.718], [-14.27, 8.447, 21.718]]}, "run_times": ["search of a film's placings with PET-MAD (108 atoms): 70 s on 16 vCPUs (AMD EPYC).", "r²SCAN+rVV10 relaxation of a slab, 5 runs (48 to 108 atoms): 45 to 471 s each on 16 vCPUs (AMD EPYC, Intel Xeon).", "r²SCAN+rVV10 levels of a slab (108 atoms): 161 s on 16 vCPUs (Intel Xeon)."]}